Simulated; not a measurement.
{"formula": "LaNi2", "space_group": "C2/m", "property": "optical response and colour of a metal", "method": {"name": "r²SCAN", "program": "dft", "known_error": "In our tests on 21 metals, its reflectance near 633 nm missed the measured one by 4 percentage points in the median, but by 19 to 28 in copper, TiN and AuAl₂, and in an earlier test by 38 in VN."}, "notes": ["The spectrum is that of independent particles, without local fields or spin–orbit coupling. The free electrons' damping isn't calculated, but taken as 0.1 eV. The transitions between bands are smeared by 0.1 eV, and their lifetimes, which would smooth peaks and dips, are left out.", "A reflectance is a flat surface's at normal incidence, and the colour is that of its mirror reflection in daylight. They and ε are means over polarisations. The film is free-standing and has that mean ε, and the sunlight is AM1.5G. The sphere is far smaller than the wavelength, and a value for a range is a mean over photon energy.", "r²SCAN misplaces the f levels of La, so the transitions from or to them are unreliable.", "The lowest plasmon is taken as the first energy at which ε₁ rises through zero with an ε₂ under 2, or under 5 if that zero is sharp. The strongest peak of energy loss can lie far higher. Over 8 eV ε₁ often grazes zero, so the plasmon can be many eV wide, and another zero could have counted. Its energy hasn't been tested against measurement."], "caution": "The crystal's structure or ground state is in some doubt; see the notes after the results.", "structure": {"cell": {"a": 10.26, "b": 4.055, "c": 5.597, "beta": 107.45}, "sites": [["La", "4i", 0.1034, 0, 0.3012], ["Ni", "4i", 0.2169, 0, 0.8929], ["Ni", "4i", 0.3936, 0, 0.2988]], "relaxed_in": "r²SCAN", "starting_structure": "a calculated one from the Alexandria database"}, "values": {"unscreened_plasma_energy_of_free_electrons_eV": 2.83, "least_unscreened_plasma_energy_over_polarisations_eV": 2.26, "polarisation_of_plasmon_and_onset": "in the direction in which the crystal conducts best", "lowest_plasmon_eV": 9.62, "interband_onset_eV": null, "reflectance_percent": {"450 nm": 56, "550 nm": 55, "633 nm": 56, "650 nm": 56}, "permittivity_at_633_nm": {"ε1": 1.4, "ε2": 23}, "interband_ε2": {"0.5 eV": 61, "0.75 eV": 44, "1 eV": 35, "1.25 eV": 30, "1.5 eV": 26, "2 eV": 22, "3 eV": 15, "5 eV": 6.6}, "colour_CIELAB": {"L*": 79, "a*": 0, "b*": 0, "C*": 0}, "sunlight_absorbed_by_an_opaque_piece_percent": 42, "daylight_through_a_10_nm_film_percent": 20, "width_of_hyperbolic_range_eV": 0.0, "absorption_of_a_small_sphere_in_water_um2_per_um3": {"400 to 700 nm": 14, "700 to 1350 nm": 4.4}, "mean_interband_ε2_from_800_to_2500_nm": 38}, "ground_state": {"method": "r²SCAN", "program": "dft", "energy_above_hull_meV_per_atom": 38, "magnetic_order": "none"}, "notes_on_the_results": {"notes": ["The free electrons' plasma energy is 2.83 eV (3.5 along b, 2.6 perpendicular to the ab plane and 2.3 along a). The plasmon is given for light polarised in the direction in which the crystal conducts best. With the transitions between bands, the lowest plasmon lies at 9.62 eV, where that polarisation's ε₁ rises through zero and ε₂, with the free electrons' part, is 1.4.", "For light polarised in the direction in which the crystal conducts best, the ε₂ of the transitions between bands is already over 1 at 0.3 eV, the lowest energy that is looked at, so no onset is given. A clear window, in which it stays under 1 just above the plasmon, is looked for only where the plasmon lies under 5 eV.", "At 633 nm, by axis, ε is −3.5 + 20i along b, −0.10 + 21i at 50° from c and 8.0 + 28i at 32° from a. Depending on the polarisation, the reflectance runs from 54 to 57%, a contrast of 3 points.", "The absorption of a small sphere of it in water has no strong, clear peak between 0.5 and 5 eV, but rises to 84 μm² per μm³ by 5 eV. The sphere's plasmon needs ε₁ near −3.5 and a small ε₂.", "From 0.3 eV, the lowest energy that is looked at, to 2.63 eV, ε₁ is negative for one polarisation and positive for another. But to count as hyperbolic it has to be larger in size than ε₂ in both, and no such range is 0.05 eV wide. Within that stretch it comes nearest at 0.51 eV, where ε is −35 + 82i along b and 21 + 63i at 28° from a.", "The remaining notes are on the crystal's structure and ground state.", "Another structure of this formula, one from the Materials Project in space group Fd-3m, lies 14 meV per atom below the crystal."]}, "run_times": {"this_property": ["r²SCAN single point with independent-particle optics (6 atoms, 576 k-points, 288-point k-mesh for the optics, 126 bands, k·p interpolation between the k-points): 4.9 min on 4 vCPUs (Intel Xeon)."]}}